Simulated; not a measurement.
{"title": "SiH₄(g) + Cl* → H* + SiH₃Cl(g), at a surface Si atom on Cl-covered Si(001)-2×1, with one C atom just under the site", "sort": "exchange with a surface group", "process": "epitaxy on Si from the vapour, or its doping, pretreatment or contamination", "equation": "SiH₄(g) + Cl* → H* + SiH₃Cl(g)", "surface": "Cl-covered Si(001)-2×1, with one C atom just under the site: rows of dimers, eight to a cell. Each dangling bond bears Cl. The site is a surface Si atom. In the equation, * marks a group on the surface.", "molecules": ["silane"], "series": [{"series": "exchange with a surface group, as a guest atom changes (reaction: SiH₄(g) + Cl* → H* + SiH₃Cl(g); crystal: Si; face: (001)-2×1; cover of the other sites: Cl; at a surface Si atom)", "what_changes": "a guest atom", "here": "with one C atom just under the site"}, {"series": "exchange with a surface group, as the reaction changes (crystal: Si; face: (001)-2×1; cover of the other sites: Cl; a guest atom: with one C atom just under the site; at a surface Si atom)", "what_changes": "the reaction", "here": "SiH₄(g) + Cl* → H* + SiH₃Cl(g)"}], "method": {"slab": "The slab has 7 atomic layers, and was built at the bulk's r²SCAN+rVV10 lattice constants. Its lowest two layers are held, as is the underside's ending of H. The top's reconstruction and cover were chosen, and weren't tested against others. For this record DFT relaxed all but the 64 held atoms of the slab's 160 (Si₁₁₁CH₃₂Cl₁₆), in a periodic cell of 15.37 by 15.37 Å at 90° (2.36 nm²) that is 27.5 Å high.", "dft": "Plane-wave PAW DFT in our DFT code, with a cutoff of 510 eV (around which the plane waves fade out), the single k-point (0.25, 0.25), Gaussian smearing of 0.02 eV and a dipole correction. Each gas is one molecule in a box, at the same cutoff. Structures were converged on r²SCAN+rVV10's own forces, to 0.03 eV/Å unless a doubt says otherwise, by our optimiser, in which a learned potential only chooses the next point. Each energy is then a single point with a search for lower electronic states, magnetic ones included. The values in HSE06-D3(BJ), rev-vdW-DF2, RPBE and ωB97M-V are such single points on r²SCAN+rVV10's structures, and not those methods' own minima or saddles. RPBE has no dispersion term, so can put a state that dispersion binds, as it does a large adsorbed molecule, far too high.", "search": "Paths were searched with the potential PET-MAD (PET-MAD-S 1.6, learned from r²SCAN without spin), with D3(BJ) added. From 1 choice of reacting atoms it relaxed 98 poses with the bonds half made, tried to climb from 4 of them to saddles, and drove the bonds from 10 other starts, and found 10 paths, repeats included. 2 of the lowest paths were then tried in DFT. The record gives one that runs downhill from the gas if there is one, and otherwise the lowest, preferring those without side reactions. Each saddle has a negative curvature in DFT, and was followed down on both sides. A lower path, or another reaction altogether, may exist. Any barrier between the gas and the path's start wasn't searched for in DFT.", "clusters": "A value “on a cluster” is the slab's in ωB97M-V, plus the named method's less ωB97M-V's on CH13ClSi4, which is cut from each structure around the reacting atoms, with H on its 9 cut bonds. A gas is its own cluster. Those runs are our DFT code's, all-electron and scalar-relativistic, with the functionals in x2c-TZVPPall with added diffuse functions, and with no counterpoise correction. CCSD(T) is on restricted Hartree–Fock orbitals, with a frozen core and frozen natural orbitals, in x2c-TZVPPall, and MP2 adds the step to x2c-QZVPPall with diffuse functions, without extrapolating. Whatever the cluster leaves out, such as most of a molecule's binding by dispersion, stays the hybrid's. As a test of the cut, the change from r²SCAN+rVV10 to ωB97M-V in the barrier differs by 0.10 eV between cluster and slab, or 7% of that value.", "zero_point_terms": "They are harmonic, from the vibrations of 10 atoms at and around the reacting bonds, with all the others held. Each is for r²SCAN+rVV10's own states, and needn't suit a method whose value is between others.", "warnings": "The optimiser's points go through the program's interface for dynamics, which can warn of a trajectory's energy whenever the search jumps to an unrelated structure. A real change of electronic state at a given structure shows against its single point, and is then listed as a doubt."}, "known_errors": ["This sort of step hasn't been checked against measurements. Where 17 of our saddles' energies from the gas were set against experiments, mostly for small molecules on silicon and metals, r²SCAN+rVV10 was off by 0.38 eV on average (70% of their mean size), and too low in 16. On the same structures the error was 0.30 eV (55%) in rev-vdW-DF2, 0.28 eV (51%) in RPBE.", "In 94 random steps of this kind, a second search with two to four times the tries found a path more than 0.1 eV lower, or one with no barrier, in 6, where barriers averaged 1.0 eV. Six slower ones hadn't ended, and neither search can find a mechanism that wasn't among its routes.", "On our structures, mostly of non-metals, VASP's single points repeated 133 of r²SCAN+rVV10's barriers to 0.008 eV on average (1% of their mean size), and 159 reaction energies to 0.012 eV (1%). A finer k-mesh moved such values by under 0.01 eV on average (under 1%), and by 0.17 eV at most.", "Energies are electronic ones, extrapolated to no smearing, with no zero-point, thermal or entropy terms and no spin–orbit coupling. They hold for this slab and coverage, and the slab's size wasn't varied for this case."], "reacting_bonds": {"site_and_mechanism": "the two bonds swap partners", "bonds_to_form": ["H162–Si11", "Si161–Cl159"], "bonds_to_break": ["H162–Si161", "Si11–Cl159"]}, "outcome": "One saddle was found on the path.", "values": [{"quantity": "barrier", "definition": "The energy of the saddle less that of the path's start.", "eV": {"r²SCAN+rVV10": 1.48, "CCSD(T) on a cluster": 1.63, "HSE06-D3(BJ)": 1.43, "rev-vdW-DF2": 1.41, "RPBE": 2.03, "ωB97M-V": 1.55}, "agreement": "The slab's 4 methods with dispersion span 0.14 eV, or 9% of r²SCAN+rVV10's value.", "zero_point_term_to_add_eV": {"r²SCAN+rVV10": 0.02}}, {"quantity": "saddle's energy from the gas", "definition": "The energy of the saddle less that of the reactants apart. It's negative where the saddle lies below the gas's level.", "eV": {"r²SCAN+rVV10": 1.34, "CCSD(T) on a cluster": 1.46, "HSE06-D3(BJ)": 1.24, "rev-vdW-DF2": 1.27, "RPBE": 2.11, "ωB97M-V": 1.39}, "agreement": "The slab's 4 methods with dispersion agree on the sign, and span 0.15 eV, or 11% of r²SCAN+rVV10's value. RPBE, without dispersion, has the same sign as r²SCAN+rVV10.", "zero_point_term_to_add_eV": {"r²SCAN+rVV10": 0.05}}, {"quantity": "reverse barrier", "definition": "The energy of the saddle less that of the path's end.", "eV": {"r²SCAN+rVV10": 1.62, "CCSD(T) on a cluster": 1.77, "HSE06-D3(BJ)": 1.55, "rev-vdW-DF2": 1.53, "RPBE": 2.31, "ωB97M-V": 1.68}, "agreement": "The slab's 4 methods with dispersion span 0.15 eV, or 9% of r²SCAN+rVV10's value.", "zero_point_term_to_add_eV": {"r²SCAN+rVV10": -0.01}}, {"quantity": "largest rise", "definition": "Each method's own largest rise from one state to a later one, between the reactants and the products, among the states that it calculated. In r²SCAN+rVV10 it's from the path's start to the saddle.", "eV": {"r²SCAN+rVV10": 1.48, "CCSD(T) on a cluster": 1.63, "HSE06-D3(BJ)": 1.43, "rev-vdW-DF2": 1.41, "RPBE": 2.11, "ωB97M-V": 1.55}, "agreement": "The slab's 4 methods with dispersion span 0.14 eV, or 9% of r²SCAN+rVV10's value.", "zero_point_term_to_add_eV": {"r²SCAN+rVV10": 0.02}}, {"quantity": "adsorption energy", "definition": "The energy of the path's start less that of the reactants apart. It's negative where the gas binds, before it reacts. Only places near the reacting sites were searched.", "eV": {"r²SCAN+rVV10": -0.14, "CCSD(T) on a cluster": -0.16, "HSE06-D3(BJ)": -0.19, "rev-vdW-DF2": -0.14, "RPBE": 0.07, "ωB97M-V": -0.17}, "agreement": "The slab's 4 methods with dispersion agree on the sign, and span 0.05 eV, or 36% of r²SCAN+rVV10's value. RPBE, without dispersion, has the opposite sign to r²SCAN+rVV10.", "zero_point_term_to_add_eV": {"r²SCAN+rVV10": 0.03}}, {"quantity": "reaction energy", "definition": "The energy of the products apart less that of the reactants apart. It's negative where the step releases energy. The surface after was relaxed from this path's end, and may not be in its lowest form.", "eV": {"r²SCAN+rVV10": -0.06, "CCSD(T) on a cluster": -0.06, "HSE06-D3(BJ)": -0.02, "rev-vdW-DF2": -0.03, "RPBE": -0.29, "ωB97M-V": -0.04}, "agreement": "The slab's 4 methods with dispersion agree on the sign, and span 0.04 eV. RPBE, without dispersion, has the same sign as r²SCAN+rVV10.", "zero_point_term_to_add_eV": {"r²SCAN+rVV10": 0.04}}, {"quantity": "reaction energy before anything leaves", "definition": "The energy of the path's end less that of the reactants apart.", "eV": {"r²SCAN+rVV10": -0.27, "CCSD(T) on a cluster": -0.31, "HSE06-D3(BJ)": -0.31, "rev-vdW-DF2": -0.26, "RPBE": -0.21, "ωB97M-V": -0.29}, "agreement": "The slab's 4 methods with dispersion agree on the sign, and span 0.05 eV, or 19% of r²SCAN+rVV10's value. RPBE, without dispersion, has the same sign as r²SCAN+rVV10.", "zero_point_term_to_add_eV": {"r²SCAN+rVV10": 0.06}}, {"quantity": "desorption energy of what leaves", "definition": "The energy of the products apart less that of the path's end. It includes the surface's relaxation afterwards, and no barrier to it was searched for.", "eV": {"r²SCAN+rVV10": 0.22, "CCSD(T) on a cluster": 0.25, "HSE06-D3(BJ)": 0.3, "rev-vdW-DF2": 0.23, "RPBE": -0.09, "ωB97M-V": 0.25}, "agreement": "The slab's 4 methods with dispersion agree on the sign, and span 0.08 eV, or 36% of r²SCAN+rVV10's value. RPBE, without dispersion, has the opposite sign to r²SCAN+rVV10.", "zero_point_term_to_add_eV": {"r²SCAN+rVV10": -0.02}}], "rate_constants": {"about": "log₁₀ of rates in s⁻¹ over one saddle at one site, by harmonic transition-state theory. Each takes its method's energies, and r²SCAN+rVV10's quantum vibrations of the atoms that the zero-point terms cover, with those under 50 cm⁻¹ raised to that. The spread is that of the methods with dispersion. It isn't the whole error, since tunnelling, other paths, anharmonic motion and the other atoms' entropy are left out. None is given where a barrier is too low for the theory, or from a molecule that the method binds by under 3kT. They haven't been checked against measurements, and aren't rates of growth or etching.", "tables": [{"of": "From the gas over the saddle. It's for a free site and an ideal gas at 1 Torr, and holds while adsorbed molecules mostly desorb again. None is given where they would mostly fill the site.", "rates": [{"celsius": 400, "log10_per_second": {"r²SCAN+rVV10": -8.2, "CCSD(T) on a cluster": -9.1, "HSE06-D3(BJ)": -7.4, "rev-vdW-DF2": -7.7, "RPBE": -13.9, "ωB97M-V": -8.5}, "spread_in_decades": 1.7}, {"celsius": 600, "log10_per_second": {"r²SCAN+rVV10": -5.7, "CCSD(T) on a cluster": -6.4, "HSE06-D3(BJ)": -5.1, "rev-vdW-DF2": -5.3, "RPBE": -10.1, "ωB97M-V": -5.9}, "spread_in_decades": 1.3}, {"celsius": 800, "log10_per_second": {"r²SCAN+rVV10": -4.1, "CCSD(T) on a cluster": -4.6, "HSE06-D3(BJ)": -3.6, "rev-vdW-DF2": -3.7, "RPBE": -7.7, "ωB97M-V": -4.3}, "spread_in_decades": 1.0}, {"celsius": 1000, "log10_per_second": {"r²SCAN+rVV10": -2.9, "CCSD(T) on a cluster": -3.4, "HSE06-D3(BJ)": -2.5, "rev-vdW-DF2": -2.7, "RPBE": -6.0, "ωB97M-V": -3.1}, "spread_in_decades": 0.9}]}, {"of": "Backwards from the path's end over the saddle. The molecule can desorb instead, so this doesn't rank gases by how readily they react.", "rates": [{"celsius": 400, "log10_per_second": {"r²SCAN+rVV10": -1.1, "CCSD(T) on a cluster": -2.3, "HSE06-D3(BJ)": -0.6, "rev-vdW-DF2": -0.4, "RPBE": null, "ωB97M-V": -1.5}, "spread_in_decades": 1.9}, {"celsius": 600, "log10_per_second": {"r²SCAN+rVV10": null, "CCSD(T) on a cluster": 0.8, "HSE06-D3(BJ)": 2.0, "rev-vdW-DF2": null, "RPBE": null, "ωB97M-V": 1.3}}, {"celsius": 800, "log10_per_second": {"r²SCAN+rVV10": null, "CCSD(T) on a cluster": null, "HSE06-D3(BJ)": 3.7, "rev-vdW-DF2": null, "RPBE": null, "ωB97M-V": null}}]}]}, "states": {"about": "All of these are r²SCAN+rVV10's, unless a key names another method. An atom's number is its place in the cell, and a bonded neighbour is any atom within about 1.3 times the sum of the covalent radii, which at a saddle can be a mere contact. Energies count from the surface before the step, with any arriving gas far away. An imaginary wavenumber is from DFT's curvature along a direction that the optimiser's model gave, so its size is a lower limit. Stiff vibrations are the harmonic ones above 1300 cm⁻¹, of the atoms around the reacting bonds alone. Bader's charges are left out where their basins were doubtful, and on a slab with covalent bonds between like atoms, where their signs can mislead. Löwdin's are on another scale, and are too positive by the electrons that their orbitals miss, as their mean shows. A slab's gap and edges are those of the whole thin slab at its k-points, surface states and underside included, so they aren't the material's own. Those points omit Γ, so they can overstate even the slab's gap, and serve only to compare states. Where a molecule has no bound empty level, its LUMO is a state of its box. The dipole is the whole cell's, and is positive where its positive end is on top.", "in_order": [{"state": "the surface before the step", "is": "a minimum", "lengths_Å": {"Si11–Cl159": 2.06}, "bonded_neighbours_Å": {"Si11": "C23 1.97, Cl159 2.06, Si27 2.39, Si12 2.44", "Cl159": "Si11 2.06"}, "loewdin_charges_e": {"Si11": 0.59, "Cl159": -0.2, "mean of all atoms": 0.04}, "gap_eV": {"r²SCAN+rVV10": 1.71, "HSE06-D3(BJ)": 2.18}, "band_edges_from_the_vacuum_eV": {"r²SCAN+rVV10": {"highest_filled": -6.35, "lowest_empty": -4.64}, "HSE06-D3(BJ)": {"highest_filled": -6.69, "lowest_empty": -4.51}}, "dipole_e_Å": -1.19}, {"state": "the arriving gas", "is": "a molecule of SiH₄", "lengths_Å": {"H162–Si161": 1.48}, "stiff_vibrations_per_cm": [2237, 2242, 2243, 2244], "bonded_neighbours_Å": {"Si161": "H164 1.48, H163 1.48, H162 1.48, H165 1.48", "H162": "Si161 1.48"}, "loewdin_charges_e": {"Si161": 0.56, "H162": -0.08, "mean of all atoms": 0.05}, "homo_lumo_gap_eV": {"r²SCAN+rVV10": 8.81, "HSE06-D3(BJ)": 9.0}}, {"state": "the path's start", "is": "a minimum", "energy_eV": -0.14, "lengths_Å": {"H162–Si11": 4.87, "Si161–Cl159": 3.67, "H162–Si161": 1.48, "Si11–Cl159": 2.06}, "stiff_vibrations_per_cm": [2227, 2235, 2239, 2243], "bonded_neighbours_Å": {"Si11": "C23 1.96, Cl159 2.06, Si27 2.38, Si12 2.44", "Cl159": "Si11 2.06", "Si161": "H164 1.48, H165 1.48, H162 1.48, H163 1.48", "H162": "Si161 1.48"}, "loewdin_charges_e": {"Si11": 0.59, "Cl159": -0.19, "Si161": 0.54, "H162": -0.08, "mean of all atoms": 0.04}, "gap_eV": {"r²SCAN+rVV10": 1.71, "HSE06-D3(BJ)": 2.18}, "dipole_e_Å": -1.2}, {"state": "the saddle", "is": "a saddle", "energy_eV": 1.34, "lengths_Å": {"H162–Si11": 1.62, "Si161–Cl159": 2.43, "H162–Si161": 1.73, "Si11–Cl159": 2.42}, "angles_deg": {"Si161–H162–Si11": 133, "Cl159–Si11–H162": 73, "H162–Si161–Cl159": 71, "Si11–Cl159–Si161": 79}, "imaginary_wavenumber_per_cm": 268, "stiff_vibrations_per_cm": [1630, 2197, 2236, 2275], "bonded_neighbours_Å": {"Si11": "H162 1.62, C23 1.96, Si27 2.41, Si12 2.47, Cl159 2.42", "Cl159": "Si11 2.42, Si161 2.43", "Si161": "H165 1.47, H163 1.48, H164 1.49, H162 1.73, Cl159 2.43", "H162": "Si11 1.62, Si161 1.73"}, "loewdin_charges_e": {"Si11": 0.58, "Cl159": -0.28, "Si161": 0.71, "H162": -0.13, "mean of all atoms": 0.04}, "gap_eV": {"r²SCAN+rVV10": 1.67, "HSE06-D3(BJ)": 2.13}, "dipole_e_Å": -0.98}, {"state": "the path's end", "is": "a minimum", "energy_eV": -0.27, "lengths_Å": {"H162–Si11": 1.48, "Si161–Cl159": 2.06, "H162–Si161": 4.38, "Si11–Cl159": 4.2}, "stiff_vibrations_per_cm": [2233, 2243, 2253, 2263], "bonded_neighbours_Å": {"Si11": "H162 1.48, C23 1.97, Si27 2.40, Si12 2.43", "Cl159": "Si161 2.06", "Si161": "H165 1.48, H164 1.48, H163 1.48, Cl159 2.06", "H162": "Si11 1.48"}, "loewdin_charges_e": {"Si11": 0.41, "Cl159": -0.27, "Si161": 0.78, "H162": -0.03, "mean of all atoms": 0.04}, "gap_eV": {"r²SCAN+rVV10": 1.71, "HSE06-D3(BJ)": 2.19}, "dipole_e_Å": -1.02}, {"state": "the surface after the step", "is": "a minimum", "lengths_Å": {"H162–Si11": 1.48}, "stiff_vibrations_per_cm": [2208], "bonded_neighbours_Å": {"Si11": "H162 1.48, C23 1.97, Si27 2.39, Si12 2.43", "H162": "Si11 1.48"}, "loewdin_charges_e": {"Si11": 0.4, "H162": -0.03, "mean of all atoms": 0.04}, "gap_eV": {"r²SCAN+rVV10": 1.72, "HSE06-D3(BJ)": 2.19}, "band_edges_from_the_vacuum_eV": {"r²SCAN+rVV10": {"highest_filled": -6.33, "lowest_empty": -4.61}, "HSE06-D3(BJ)": {"highest_filled": -6.66, "lowest_empty": -4.48}}, "dipole_e_Å": -1.15}, {"state": "the leaving gas", "is": "a molecule of SiH₃Cl", "lengths_Å": {"Si161–Cl159": 2.05}, "stiff_vibrations_per_cm": [2246, 2256, 2257], "bonded_neighbours_Å": {"Cl159": "Si161 2.05", "Si161": "H165 1.48, H163 1.48, H164 1.48, Cl159 2.05"}, "loewdin_charges_e": {"Cl159": -0.26, "Si161": 0.8, "mean of all atoms": 0.06}, "homo_lumo_gap_eV": {"r²SCAN+rVV10": 7.31, "HSE06-D3(BJ)": 7.87}}]}, "structures": {"about": "Positions in Å of the reacting groups and the atoms that hold them, with the vacuum along +z. The slab is periodic in its plane, so two bonded atoms may be printed a cell apart. The minima and saddles are r²SCAN+rVV10's.", "the path's start": "Si11 8.26 7.39 14.59; Si12 10.66 7.62 14.90; C23 7.87 5.76 13.56; Si27 7.75 9.53 13.66; Cl159 7.29 7.43 16.41; Si161 8.30 6.40 19.78; H162 9.20 5.53 18.99; H163 6.89 6.14 19.41; H164 8.48 6.12 21.23; H165 8.64 7.82 19.52", "the saddle": "Si11 8.28 7.34 14.64; Si12 10.73 7.64 14.81; C23 7.89 5.76 13.55; Si27 7.78 9.52 13.73; Cl159 6.12 7.42 15.72; Si161 7.60 7.13 17.63; H162 8.52 6.90 16.18; H163 6.37 6.69 18.32; H164 8.70 6.30 18.19; H165 7.88 8.57 17.78", "the path's end": "Si11 8.24 7.35 14.62; Si12 10.64 7.62 14.90; C23 7.88 5.76 13.51; Si27 7.74 9.50 13.70; Cl159 7.43 7.88 18.70; Si161 8.92 8.77 19.81; H162 7.60 7.19 15.94; H163 8.32 9.24 21.08; H164 9.96 7.76 20.08; H165 9.47 9.90 19.05"}, "run_times": ["relaxations with the learned potential PET-MAD and D3(BJ) (160 atoms): 43 s on 8 vCPUs (AMD EPYC).", "search for the step's paths with the learned potential PET-MAD and D3(BJ) (165 atoms): 3,810 s on 16 vCPUs (AMD EPYC).", "r²SCAN+rVV10 relaxation in our DFT code, with the learned potential PET-MAD choosing the steps, 3 runs (160 to 165 atoms): 69 to 77 s each on 16 vCPUs (AMD EPYC).", "r²SCAN+rVV10 single point in our DFT code, with a search for lower electronic states, 6 runs (160 to 165 atoms): 121 to 163 s each on 16 vCPUs (AMD EPYC).", "r²SCAN+rVV10 relaxation of a molecule in our DFT code, with the learned potential PET-MAD choosing the steps, 2 runs (5 atoms): 19 to 26 s each on 8 vCPUs (AMD EPYC).", "r²SCAN+rVV10 single point of a molecule in our DFT code, with a search for lower electronic states, 2 runs (5 atoms): 20 to 26 s each on 8 vCPUs (AMD EPYC).", "r²SCAN+rVV10 search for saddles and their ends in our DFT code, with the learned potential PET-MAD choosing the steps (165 atoms): 1,027 s on 16 vCPUs (AMD EPYC).", "rev-vdW-DF2 single point of a molecule in our DFT code, with a search for lower electronic states, 2 runs (5 atoms): 10 to 21 s each on 8 vCPUs (AMD EPYC).", "RPBE single point of a molecule in our DFT code, with a search for lower electronic states, 2 runs (5 atoms): 6 to 9 s each on 8 vCPUs (AMD EPYC).", "HSE06-D3(BJ) single point of a molecule in our DFT code, with a search for lower electronic states, 2 runs (5 atoms): 15 to 16 s each on 8 vCPUs (AMD EPYC).", "ωB97M-V single point of a molecule in our DFT code, with a search for lower electronic states, 2 runs (5 atoms): 37 to 58 s each on 8 vCPUs (AMD EPYC).", "rev-vdW-DF2 single point in our DFT code, with a search for lower electronic states (160 atoms): 117 s on 16 vCPUs (AMD EPYC).", "RPBE single point in our DFT code, with a search for lower electronic states (160 atoms): 104 s on 16 vCPUs (AMD EPYC).", "HSE06-D3(BJ) single point in our DFT code, with a search for lower electronic states (160 atoms): 25 s on one H200.", "ωB97M-V single point in our DFT code, with a search for lower electronic states (160 atoms): 85 s on one H200.", "rev-vdW-DF2 single points on 4 structures in our DFT code, with a search for lower electronic states (165 atoms): 403 s on 16 vCPUs (AMD EPYC).", "RPBE single points on 4 structures in our DFT code, with a search for lower electronic states (165 atoms): 377 s on 16 vCPUs (AMD EPYC).", "HSE06-D3(BJ) single points on 4 structures in our DFT code, with a search for lower electronic states (165 atoms): 84 s on one H200.", "ωB97M-V single points on 4 structures in our DFT code, with a search for lower electronic states (165 atoms): 301 s on one H200.", "r²SCAN+rVV10 force constants by finite differences in our DFT code, 5 runs (160 to 165 atoms): 533 to 1,293 s each on 16 vCPUs (AMD EPYC).", "r²SCAN+rVV10 force constants by finite differences in our DFT code, 2 runs (5 atoms): 48 to 126 s each on 8 vCPUs (AMD EPYC).", "single points of a molecule or a capped cluster in HSE06-D3(BJ), ωB97M-V, r²SCAN+rVV10, in a triple-zeta basis, in our DFT code, 7 runs (5 to 19 atoms): 3 to 16 s each on 8 vCPUs (AMD EPYC, Intel Xeon).", "CCSD(T) of a molecule or a capped cluster in a triple-zeta basis, with MP2 in a quadruple-zeta one, in our DFT code, 4 runs (5 to 14 atoms): 4 to 49 s each on 8 vCPUs (AMD EPYC, Intel Xeon).", "CCSD(T) of a molecule or a capped cluster in a triple-zeta basis, with MP2 in a quadruple-zeta one, in our DFT code, 3 runs (19 atoms): 60 to 72 s each on 16 vCPUs (AMD EPYC)."]}